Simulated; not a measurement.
{"material": "amorphous SiO₂/largely crystalline HfO₂ with an oxide layer of 50% Dy and 50% Ra, at 3.6×10¹⁴ cations/cm²", "family": "thinner and thicker dipole layers between amorphous silica and largely crystalline hafnia", "design": {"dopant": "Ra", "codopant": "Dy", "share": 50, "cations": 4}, "added_cations_1e14_per_cm2": {"Dy": 1.81, "Ra": 1.81}, "method": "Learned potentials made this structure. NEP89 quenched the two films, and PET-MAD relaxed them, and then, with every mass set to 25 u, melted the middle of the stack at 5000 K, held it at 3200 K for 4.5 ps, cooled it to 1400 K in 9 ps and then to 100 K, and relaxed it. r²SCAN in our DFT code at 500 eV (PAW, Γ point, dipole correction) then relaxed it for up to 12 steps, towards 0.12 eV/Å. Atoms tagged 0 stayed where the potentials put them, and those tagged 2 moved as one body. The undoped stacks' and crystalline oxides' values were calculated beforehand in our DFT code, with the same PAW files. A threshold shift is the vacuum step of a blank, which is the same stack with a layer of HfO₂, less this stack's. The learned potential is poor for open 4f shells, so it melted Y in place of Dy, and only the DFT relaxation tells the two apart. There Dy is trivalent, with its 4f electrons held in the core, so their levels are left out of the gap. The blank's layer has as many cations as this one. What HSE06 adds to the blank is taken from a blank with eight. No cell was tested for whether bonds still join the silica to the hafnia.", "check_against_measurements": "At this dose the method failed its check. With La, Al and Y, mean shifts from the blank were 0.165 V off, where predicting no shift gives 0.166, though the three came out in the measured order. From the stack with no layer, which wasn't the check's zero, they were 0.05 V off. The measured values were interpolated or scaled from other doses, and the other elements and quantities are unchecked at this one. Measured with Dy alone, in other stacks: about −0.25 V from a 1 nm cap, of which an unknown share reached the interface (Van Elshocht et al., Journal of Vacuum Science and Technology B 27, 209, 2009). No measured shift was compared for Ra.", "limits": "There is no silicon channel, gate metal or fixed charge, and the layer was put at the interface by hand. The potentials have no explicit long-range electrostatics. PET-MAD's energies favour large dipoles more than r²SCAN's do, so it probably exaggerates differences between layers. The slab's free faces can set its gap. The melt's height is fixed by an assumed volume for each oxide, which the added thickness mostly repeats.", "note": "This is one small glass. Its step scatters from glass to glass by 0.6 to 1.2 V, depending on the layer, so only the mean of many is a prediction. A state's shares are as our DFT code divides it among the atoms, and another division would give other shares.", "caution": "Some of these results are doubtful; see the notes after them.", "zero_of_the_shifts": "The blank only adds HfO₂ to HfO₂, which should shift nothing, yet its vacuum step lies 0.21 ± 0.05 V from that of the stack with no layer, for an unknown cause. So the zero of these shifts is unsure by about that much, and those from the blank were mostly more negative than the measured ones.", "threshold_shift_of_all_cells_V": {"mean": -0.518, "standard_error": 0.079, "cells": 128, "mean_from_the_stack_with_no_layer": -0.305}, "r2SCAN": {"vacuum_step_hafnia_less_silica_eV": 0.039, "slab_gap_eV": 3.953, "highest_filled_state_shares": {"O": 0.88, "Si": 0.0, "Hf": 0.05, "Dy": 0.0, "Ra": 0.06}, "lowest_empty_state_shares": {"O": 0.66, "Si": 0.24, "Hf": 0.05, "Dy": 0.01, "Ra": 0.05}, "threshold_shift_V": -1.419, "largest_force_left_eV_per_angstrom": 0.11, "dopants": {"Dy": {"effective_coordination_number": 5.61, "oxygen_bond_angstrom": 2.254, "share_of_its_oxygens_on_Si": 0.42, "share_of_its_oxygens_on_Hf": 0.83}, "Ra": {"effective_coordination_number": 5.2, "oxygen_bond_angstrom": 2.852, "share_of_its_oxygens_on_Si": 0.43, "share_of_its_oxygens_on_Hf": 0.79}}, "Si_O_Si_bridges": 43, "oxygens_on_one_Si": 10, "O_O_bonds": 0}, "structure_from_the_learned_potentials": {"cell_angstrom": [10.5, 10.5, 28.0], "elements": "O O Si O O O O O O O Si O O O Si Si O O Si Si O O Si Si O O Si O Si Si O Si Si Si Si Si O Si Si O Si O Si O O O O O Si O O O O O O Si O O O O O O O Si O O Si O O O O O Hf O O Hf O O O O O Hf Hf Hf O Hf O O O O Hf O O O Hf O O Hf Hf O O O O O O O Hf O O O Hf Hf Hf O O O O O O O O Hf O O O Hf Hf Hf O Hf O Hf O O Hf O O O O Hf Hf Hf O O O O O Dy Ra Ra O O Dy", "tags": "010111010010110100001001011111000111000000000101000011110111110111111000211212212211112222212211112211211212211121122121221121121222211211221221111111111", "positions_angstrom": [[8.918, 8.432, 8.355], [3.101, 10.348, 12.189], [9.775, 1.052, 7.121], [7.952, 10.224, 10.047], [0.149, 9.099, 10.056], [5.574, 0.234, 11.06], [4.837, 8.443, 7.953], [8.837, 8.142, 11.226], [6.283, 1.078, 8.569], [0.777, 1.049, 6.534], [5.24, 7.366, 13.46], [5.702, 6.305, 5.524], [0.731, 0.977, 11.44], [4.848, 6.403, 9.885], [7.134, 6.383, 6.397], [1.541, 10.457, 12.498], [3.78, 4.45, 5.27], [2.109, 9.531, 5.409], [1.842, 8.138, 6.25], [5.511, 2.351, 7.923], [6.037, 8.054, 14.7], [2.535, 3.349, 7.223], [4.111, 5.93, 5.92], [8.434, 3.451, 10.403], [6.579, 3.515, 7.7], [0.489, 6.677, 11.704], [0.292, 1.658, 9.985], [5.204, 4.29, 11.427], [0.0, 8.119, 11.39], [8.997, 9.03, 9.827], [4.159, 5.885, 7.544], [8.142, 3.76, 7.422], [2.794, 3.078, 8.792], [10.47, 4.32, 15.587], [3.994, 5.24, 10.7], [8.134, 3.134, 14.289], [8.94, 2.442, 6.822], [2.239, 0.499, 6.107], [9.228, 8.556, 6.764], [8.087, 7.658, 5.995], [5.133, 6.892, 8.387], [8.111, 5.044, 6.397], [3.501, 2.99, 5.959], [4.367, 2.756, 8.992], [4.866, 2.257, 6.449], [9.949, 2.866, 10.712], [2.849, 6.98, 5.601], [7.904, 4.595, 11.409], [3.508, 9.333, 8.282], [3.264, 0.193, 7.388], [6.653, 6.576, 7.939], [2.259, 8.384, 7.819], [4.837, 8.45, 12.26], [3.324, 6.007, 11.895], [1.568, 3.914, 13.075], [4.335, 9.695, 11.348], [0.204, 7.961, 6.307], [2.873, 4.411, 9.8], [7.382, 2.221, 10.558], [6.286, 6.277, 12.781], [4.107, 6.597, 14.39], [1.329, 0.793, 13.858], [8.663, 4.085, 8.933], [6.762, 0.796, 10.093], [3.602, 9.496, 9.892], [6.769, 3.816, 13.63], [6.527, 4.768, 12.269], [1.7, 2.058, 9.342], [8.034, 2.335, 15.675], [9.102, 10.183, 6.512], [2.8, 1.732, 5.176], [9.939, 0.973, 8.741], [10.246, 8.094, 22.397], [5.088, 0.011, 19.167], [9.923, 2.227, 18.221], [6.745, 2.846, 22.4], [1.414, 5.428, 19.192], [1.498, 4.139, 22.771], [3.245, 1.37, 21.01], [7.148, 7.918, 16.954], [10.244, 9.345, 20.814], [3.245, 2.844, 22.397], [5.163, 1.353, 17.346], [10.268, 9.103, 18.651], [9.74, 4.774, 16.975], [8.433, 6.514, 17.604], [8.496, 1.7, 22.824], [3.245, 6.621, 21.012], [6.746, 6.62, 21.011], [8.494, 9.389, 22.772], [8.496, 5.508, 21.299], [8.508, 10.481, 19.127], [10.246, 6.623, 21.008], [1.494, 1.698, 22.822], [0.363, 2.462, 13.283], [10.088, 7.502, 16.985], [3.297, 0.47, 17.348], [10.461, 4.03, 18.75], [3.246, 8.094, 22.399], [4.995, 1.698, 22.823], [1.602, 8.157, 18.363], [8.544, 7.899, 19.061], [10.245, 1.372, 21.011], [4.623, 3.234, 17.996], [1.228, 7.83, 14.796], [4.996, 6.948, 22.823], [5.14, 7.242, 16.451], [6.744, 9.344, 20.815], [10.244, 4.095, 20.817], [8.875, 2.162, 13.229], [6.795, 9.158, 18.672], [8.392, 1.239, 17.374], [6.747, 8.093, 22.398], [1.222, 5.32, 15.45], [3.436, 8.381, 16.57], [4.991, 4.139, 22.772], [8.492, 4.14, 22.773], [3.457, 5.811, 16.982], [6.746, 1.371, 21.012], [6.776, 10.485, 17.095], [8.498, 6.948, 22.824], [4.995, 0.258, 21.299], [5.059, 8.075, 18.401], [1.767, 3.279, 17.952], [3.245, 4.094, 20.814], [3.221, 4.602, 18.581], [6.463, 4.207, 18.639], [1.494, 0.259, 21.296], [4.98, 5.399, 19.276], [4.995, 5.509, 21.299], [4.995, 9.388, 22.772], [8.494, 0.26, 21.298], [6.745, 4.093, 20.816], [1.356, 0.038, 19.114], [3.337, 9.321, 18.522], [1.493, 9.389, 22.77], [9.989, 10.317, 16.93], [8.465, 5.063, 19.121], [3.246, 9.343, 20.814], [10.246, 2.844, 22.4], [1.754, 7.159, 16.518], [1.494, 5.509, 21.299], [1.494, 6.948, 22.824], [5.014, 1.773, 15.527], [9.271, 4.391, 14.445], [0.626, 9.126, 12.547], [0.478, 2.764, 15.404], [1.799, 6.18, 13.315], [9.108, 8.835, 14.762], [3.946, 3.719, 14.67], [6.626, 5.451, 17.063], [6.966, 2.336, 18.249], [1.275, 1.294, 17.211]]}, "structure_after_r2SCAN": {"cell_angstrom": [10.5, 10.5, 28.0], "elements": "O O Si O O O O O O O Si O O O Si Si O O Si Si O O Si Si O O Si O Si Si O Si Si Si Si Si O Si Si O Si O Si O O O O O Si O O O O O O Si O O O O O O O Si O O Si O O O O O Hf O O Hf O O O O O Hf Hf Hf O Hf O O O O Hf O O O Hf O O Hf Hf O O O O O O O Hf O O O Hf Hf Hf O O O O O O O O Hf O O O Hf Hf Hf O Hf O Hf O O Hf O O O O Hf Hf Hf O O O O O Dy Ra Ra O O Dy", "tags": "010111010010110100001001011111000111000000000101000011110111110111111000211212212211112222212211112211211212211121122121221121121222211211221221111111111", "positions_angstrom": [[8.918, 8.432, 8.355], [3.215, 10.71, 12.136], [9.775, 1.052, 7.121], [7.993, 10.237, 10.032], [0.247, 9.204, 9.869], [5.638, 0.202, 11.044], [4.837, 8.443, 7.953], [9.088, 8.289, 11.26], [6.283, 1.078, 8.569], [0.777, 1.049, 6.534], [4.926, 7.318, 13.294], [5.702, 6.305, 5.524], [0.675, 0.938, 11.392], [4.755, 6.475, 9.877], [7.134, 6.383, 6.397], [1.649, 10.539, 12.447], [3.78, 4.45, 5.27], [2.109, 9.531, 5.409], [1.842, 8.138, 6.25], [5.511, 2.351, 7.923], [5.7, 8.05, 14.512], [2.535, 3.349, 7.223], [4.111, 5.93, 5.92], [8.409, 3.476, 10.405], [6.579, 3.515, 7.7], [0.682, 6.685, 11.251], [0.282, 1.67, 9.974], [5.176, 4.258, 11.167], [0.276, 8.185, 11.182], [9.09, 9.094, 9.805], [4.159, 5.885, 7.544], [8.142, 3.76, 7.422], [2.794, 3.078, 8.792], [10.089, 4.333, 15.38], [3.938, 5.242, 10.634], [7.861, 3.073, 14.075], [8.94, 2.442, 6.822], [2.239, 0.499, 6.107], [9.228, 8.556, 6.764], [8.087, 7.658, 5.995], [5.133, 6.892, 8.387], [8.111, 5.044, 6.397], [3.501, 2.99, 5.959], [4.367, 2.756, 8.992], [4.866, 2.257, 6.449], [9.921, 2.866, 10.72], [2.849, 6.98, 5.601], [7.836, 4.642, 11.363], [3.508, 9.333, 8.282], [3.264, 0.193, 7.388], [6.653, 6.576, 7.939], [2.259, 8.384, 7.819], [4.587, 8.451, 12.12], [3.328, 5.869, 11.937], [1.273, 3.914, 12.898], [4.295, 9.812, 11.312], [0.204, 7.961, 6.307], [2.821, 4.442, 9.723], [7.371, 2.241, 10.522], [6.045, 6.247, 12.666], [3.747, 6.653, 14.249], [1.202, 0.8, 13.784], [8.663, 4.085, 8.933], [6.792, 0.801, 10.08], [3.555, 9.605, 9.864], [6.502, 3.742, 13.421], [6.385, 4.76, 12.13], [1.694, 2.073, 9.348], [7.671, 2.32, 15.459], [9.102, 10.183, 6.512], [2.8, 1.732, 5.176], [9.939, 0.973, 8.741], [9.696, 8.129, 22.15], [4.553, 0.044, 18.928], [9.393, 2.25, 18.009], [6.195, 2.882, 22.153], [0.879, 5.471, 18.931], [0.948, 4.175, 22.524], [2.695, 1.406, 20.763], [6.618, 7.946, 16.787], [9.694, 9.381, 20.567], [2.696, 2.88, 22.15], [4.648, 1.37, 17.109], [9.74, 9.133, 18.407], [9.292, 4.803, 16.723], [7.925, 6.561, 17.386], [7.946, 1.736, 22.577], [2.695, 6.657, 20.765], [6.197, 6.656, 20.764], [7.944, 9.425, 22.525], [7.946, 5.544, 21.052], [7.967, 10.506, 18.903], [9.696, 6.659, 20.761], [0.944, 1.734, 22.575], [0.144, 2.422, 13.146], [9.56, 7.543, 16.737], [2.77, 0.509, 17.12], [9.933, 4.047, 18.521], [2.696, 8.13, 22.152], [4.445, 1.734, 22.576], [1.068, 8.196, 18.126], [8.031, 7.92, 18.85], [9.695, 1.408, 20.764], [4.098, 3.301, 17.632], [0.674, 7.761, 14.519], [4.446, 6.984, 22.577], [4.626, 7.278, 16.254], [6.195, 9.38, 20.568], [9.695, 4.131, 20.57], [8.646, 2.089, 13.053], [6.256, 9.186, 18.451], [7.88, 1.239, 17.18], [6.197, 8.129, 22.152], [0.844, 5.314, 15.241], [2.898, 8.422, 16.321], [4.441, 4.175, 22.525], [7.942, 4.176, 22.527], [2.949, 5.882, 16.772], [6.196, 1.407, 20.765], [6.263, 10.5, 16.875], [7.948, 6.984, 22.577], [4.445, 0.294, 21.052], [4.502, 8.114, 18.185], [1.238, 3.271, 17.793], [2.695, 4.13, 20.567], [2.687, 4.629, 18.33], [5.928, 4.239, 18.378], [0.944, 0.295, 21.049], [4.442, 5.409, 19.03], [4.445, 5.545, 21.052], [4.445, 9.424, 22.525], [7.944, 0.295, 21.052], [6.195, 4.129, 20.569], [0.812, 0.065, 18.878], [2.794, 9.364, 18.278], [0.944, 9.425, 22.523], [9.466, 10.348, 16.704], [7.929, 5.089, 18.862], [2.696, 9.379, 20.567], [9.696, 2.88, 22.153], [1.219, 7.195, 16.279], [0.945, 5.545, 21.052], [0.944, 6.984, 22.577], [4.609, 1.696, 15.275], [8.943, 4.368, 14.191], [1.164, 9.021, 12.272], [0.108, 2.776, 15.224], [1.564, 6.157, 13.135], [8.489, 8.866, 14.533], [3.702, 3.783, 14.512], [6.111, 5.485, 16.804], [6.431, 2.373, 17.989], [0.753, 1.314, 16.989]]}, "notes_on_the_results": {"known_limit": "Where our DFT code holds a lanthanide's 4f shell in the core, it uses pslibrary's PAW files with an added f projector. That projector was set by agreement with VASP, so a repeat in VASP isn't wholly independent. "}, "run_times": ["melt and quench of 2 cells with the learned potential PET-MAD, 64 runs (153 atoms): 2,595 to 5,361 s each on 4 vCPUs (AMD EPYC, Intel Xeon).", "r²SCAN relaxation in our DFT code, 128 runs (153 atoms): 208 to 2,687 s each on 16 vCPUs (AMD EPYC, Intel Xeon).", "HSE06 single point in our DFT code, 4 runs (153 atoms): 413 to 945 s each on 16 vCPUs (AMD EPYC, Intel Xeon)."]}